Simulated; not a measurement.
{"formula": "Na3AmV2O8", "space_group": "P2_1/c", "property": "Bader charges", "method": {"name": "r²SCAN, with Bader's analysis of the density", "program": "our DFT code", "known_error": "In our tests on over 100 crystals, our DFT code's and VASP's mean charges of an element differed by 0.01 e in the median, and by about 0.3 e at most, in perchlorates, where our DFT code's match a calculation with all the electrons."}, "notes": ["Sites are numbered by element in the order of the structure's list, and are given only where an element's atoms differ by 0.05 e or more.", "A Bader charge is not an oxidation state: in a salt it's usually smaller, and in an alloy it also counts how the atoms share the space.", "Our own script averages the atoms' charges, and gives any maximum of the density on a bond between two like atoms of a non-metal or metalloid to those atoms.", "The values leave out spin–orbit coupling.", "The remaining notes are on the crystal's structure and ground state.", "The crystal lies 9 meV per atom above another structure of this formula, one built by analogy with a form of Na₃NdV₂O₈, in space group Cc.", "Nearly all the compounds of Am from which the hull is built are copies of like elements' compounds, so a missing competing phase is likelier than usual.", "A partly filled 5f shell has several states in r²SCAN, and a calculation can end in one that is up to 0.1 eV per atom above the lowest, with another gap and another ranking of the magnetic orders. In our tests against measurement, r²SCAN bound trivalent americium too weakly, by about 0.8 eV for each Am atom, and tetravalent by 0.4. So it can make americium divalent where it really isn't.", "The ground state's moments on americium are the spins alone, without the orbital moments that spin–orbit coupling brings. In trivalent americium, the usual kind, the orbital moment cancels the spin, so americium may really have no moment.", "r²SCAN puts the filled 5f levels of americium too high and the empty ones too low, so the real gap may be much wider than r²SCAN's, as it was by 1.5 to 2 eV in our tests of three dioxides.", "The ground state's band edges weren't searched for again with spin–orbit coupling, so its gap with that may be too wide. The ground state's two gaps alone don't show whether spin–orbit coupling has inverted the bands.", "With spin–orbit coupling a gap in r²SCAN is usually too narrow, unless the bands are inverted, so it needn't be nearer the real one than the gap without.", "r²SCAN can choose the wrong magnetic order, or give one to a crystal that really has none."], "values": {"mean_charges_e": {"Na": 0.89, "Am": 2.18, "V": 2.24, "O": -1.17}, "charges_of_unlike_sites_e": {"O1": -1.16, "O2": -1.21, "O3": -1.11, "O4": -1.18}, "mean_basin_volumes_Å3": {"Na": 8.8, "Am": 17.9, "V": 7.6, "O": 17.1}}, "structure": {"cell": {"a": 5.513, "b": 9.985, "c": 8.915, "beta": 126.94}, "sites": [["Na", "2a", 0, 0, 0], ["Na", "4e", 0.3106, 0.1409, 0.805], ["Am", "2d", 0.5, 0, 0.5], ["V", "4e", 0.2001, 0.6805, 0.2145], ["O", "4e", 0.1387, 0.1309, 0.4893], ["O", "4e", 0.1821, 0.6493, 0.749], ["O", "4e", 0.2455, 0.5938, 0.3902], ["O", "4e", 0.4979, 0.6435, 0.2055]], "relaxed_in": "r²SCAN", "starting_structure": "a guess, made by putting other elements into another crystal's structure, with its cell estimated from like compounds, by learned potentials and a fit to DFT's volumes"}, "ground_state": {"method": "r²SCAN", "program": "our DFT code", "energy_above_hull_meV_per_atom": 9, "magnetic_order": "antiferromagnetic"}, "run_times": {"this_property": ["Our DFT code, r²SCAN single point with Bader charges (56 atoms, 48 k-points, spin-polarised): 2.4 min on 16 vCPUs (Intel Xeon)."]}}